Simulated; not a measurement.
{"material": "P6₃/m Ti₃Se₄(10-10) on Pnnm Pd₂B(110)", "family": "joints between two conductors", "design": {"substrate": "Pd2B", "film": "Ti3Se4", "fit": 1}, "method": "One abrupt interface between two stoichiometric slabs in vacuum, at 0 K, with the film strained to the substrate. Indices are on the axes of each space group's standard setting. Each crystal was relaxed beforehand in r²SCAN+rVV10 in VASP. The learned potential PET-MAD ranked its faces and endings, and with D3 chose the arrangement, and but for magnetic metals and some other magnets set the film's thinning and inner displacements and each slab's far face, which DFT holds as they are. r²SCAN+rVV10 in our DFT code (PAW, 480 eV, dipole correction) relaxed up to 6 Å on each side of the interface, and the same atoms of each slab alone, for up to three pairs of endings. The values are those of the pair with the highest work of separation less the cost of its two cuts, which is the potential's less what the bare slabs gain in DFT.", "check_against_measurements": {"summary": "The works were compared with published values for 30 pairs. The 6 pairs of solid elements, whose values rest on estimated surface energies, were 0.27 J/m² off (root mean square), but the 24 of a metal on a carbide, nitride or boride, mostly measured as liquid drops and then raised by 28% (the median by which the solid metals' calculated surface energies exceed their liquids' measured surface tensions), were 1.3 J/m² too high on average, and their differences hardly beat predicting none (1.15 against 1.26 J/m²). The work functions of 41 faces, nearly all of elements, were 0.31 eV off, and 0.11 eV too low on average. Works between other compounds, and the distance, are unchecked. About a fifth of the library was added after this comparison: most of its magnets, ordered alloys and semimetals, every crystal of over 24 atoms, and those with Pr, Nd or a noble gas.", "properties": {"work of separation": {"bar": "missed, with an error in a change of 1.18 J/m², against a bar of 0.45 and 1.44 for predicting no change", "least_change_taken_as_resolved": "1.45 J/m²"}, "contact potential": {"bar": "missed, with an error in a change of 0.41 eV, against a bar of 0.30 and 0.82 for predicting no change", "least_change_taken_as_resolved": "0.45 eV"}}}, "warnings": ["Nothing tests how far the two crystals would react in time, or whether this interface could be grown. Other faces, endings or oxygen contents can give very different values."], "substrate": {"formula": "Pd2B", "space_group": "Pnnm", "lattice_lengths_A": [4.702, 5.133, 3.137], "face": "(110)", "cells_in_the_ending": 1, "outer_planes_before_relaxing": "Pd, Pd at 1.1 Å, B₂ at 1.4 Å, Pd at 1.7 Å", "on_the_relaxed_bare_face": "each element's outermost atom lies at a depth of 0.0 Å for Pd and 1.2 Å for B", "bare_work_function_eV": 4.38}, "film": {"formula": "Ti3Se4", "space_group": "P6_3/m", "lattice_lengths_A": [9.857, 9.857, 3.568], "face": "(10-10)", "cells_in_the_ending": 1, "outer_planes_before_relaxing": "Ti, Se at 0.7 Å, Se at 1.5 Å, Ti at 2.2 Å", "on_the_relaxed_bare_face": "each element's outermost atom lies at a depth of 0.0 Å for Ti and 0.3 Å for Se", "note": "The lattice lengths are the unstrained crystal's, and the bare levels the strained film's.", "bare_work_function_eV": 3.62}, "fit": "2 cells of Ti₃Se₄(10-10) on 3 of Pd₂B(110), with [0001] along [1-10], in 65.5 Å² and 128 atoms; the film is strained by −2.5% and −4.5% in the plane and +2.4% along its normal", "values": {"work_of_separation_J_per_m2": 1.74, "shortest_distance_across_A": 2.56, "contact_potential_eV": -0.76}, "standard_errors": {}, "definitions": {"work_of_separation_J_per_m2": "The energy to part the interface into two relaxed slabs, with the film still strained.", "shortest_distance_across_A": "The shortest distance between an atom of the substrate and one of the film.", "contact_potential_eV": "The film's work function less the substrate's, on the bare faces that join."}, "search": ["the learned potential PET-MAD, with D3's dispersion, relaxed 48 placings of 3 pairs of endings, and has a work of separation of 1.85 J/m² for this one", "Pd₂B ends, before relaxing and in one cell of its face, in Pd, Pd at 1.1 Å, B₂ at 1.4 Å, Pd at 1.7 Å", "Ti₃Se₄ ends, before relaxing and in one cell of its face, in Ti, Se at 0.7 Å, Se at 1.5 Å, Ti at 2.2 Å"], "other_endings": ["in the same DFT with Ti₃Se₄ ending in Se₂, TiSe at 0.4 Å, Ti₂ at 1.7 Å, TiSe₂ at 3.0 Å, which ranks 0.64 J/m² behind: contact potential +0.21 eV and work of separation 1.11 J/m², with a bare work function of 4.59 eV for Ti₃Se₄ and Se–Pd nearest across (its joined cell's furthest atom, of Se, moved 0.28 Å)", "in the same DFT with Ti₃Se₄ ending in Se, Ti at 1.5 Å, Se₂ at 3.1 Å, which ranks 1.06 J/m² behind: contact potential +0.73 eV and work of separation 0.72 J/m², with a bare work function of 5.11 eV for Ti₃Se₄ and Se–Pd nearest across (its joined cell's furthest atom, of Se, moved 2.29 Å; less sure, for a rearranged joined cell)"], "bonding": "shortest distance across 2.56 Å (Ti–Pd, the film's atom first); contacts within 1.17 times their covalent radii and 0.7 Å of both atoms' shortest: Ti–Pd 12.2 per nm² at 2.56–3.22 Å, Ti–B 3.1 per nm² at 2.57–2.78 Å, Se–Pd 6.1 per nm² at 2.60–2.82 Å", "structure": {"cell_A": [[0.0, 6.961, 0.0], [-9.41, 0.0, 0.0], [0.0, 0.0, 43.2]], "symbols": "Pd Pd B B Pd Pd Pd Pd B B Pd Pd Pd Pd B B Pd Pd Pd Pd B B Pd Pd Pd Pd B B Pd Pd Pd Pd B B Pd Pd Pd Pd B B Pd Pd Pd Pd B B Pd Pd Pd Pd B B Pd Pd Pd Pd B B Pd Pd Pd Pd B B Pd Pd Pd Pd B B Pd Pd Se Se Se Ti Ti Ti Ti Se Se Se Ti Se Se Ti Se Se Se Ti Ti Ti Ti Se Se Se Ti Se Se Ti Se Se Se Ti Ti Ti Ti Se Se Se Ti Se Se Ti Se Se Se Ti Ti Ti Ti Se Se Se Ti Se Se Ti", "substrate_atoms": 72, "positions_from_the_learned_potential_A": [[-6.27, 6.24, 6.66], [-4.71, 3.93, 7.64], [-6.28, 2.57, 7.88], [-4.71, 6.07, 7.94], [-4.71, 1.24, 8.22], [-6.27, 5.86, 9.37], [-6.28, 3.07, 10.0], [-4.7, 0.76, 11.07], [-6.27, 6.35, 11.4], [-4.71, 2.87, 11.39], [-4.71, 4.98, 11.71], [-6.27, 2.68, 12.79], [-6.27, 6.85, 13.46], [-4.71, 4.52, 14.51], [-6.28, 3.16, 14.87], [-4.7, 6.63, 14.84], [-4.71, 1.78, 15.16], [-6.28, 6.38, 16.21], [-6.32, 3.6, 16.95], [-4.62, 1.16, 17.92], [-6.27, 6.9, 18.3], [-4.66, 3.27, 18.18], [-4.77, 5.46, 18.56], [-6.09, 2.8, 19.65], [-3.14, 6.24, 6.66], [-1.57, 3.93, 7.64], [-3.14, 2.57, 7.88], [-1.57, 6.07, 7.94], [-1.57, 1.24, 8.22], [-3.14, 5.86, 9.37], [-3.14, 3.07, 10.0], [-1.57, 0.76, 11.07], [-3.14, 6.35, 11.4], [-1.57, 2.87, 11.39], [-1.57, 4.98, 11.71], [-3.14, 2.68, 12.79], [-3.14, 6.85, 13.46], [-1.55, 4.52, 14.51], [-3.13, 3.15, 14.82], [-1.56, 6.62, 14.84], [-1.56, 1.78, 15.2], [-3.12, 6.36, 16.22], [-3.12, 3.61, 16.85], [-1.67, 1.19, 18.01], [-3.12, 6.69, 18.36], [-1.62, 3.34, 18.27], [-1.47, 5.48, 18.69], [-3.17, 3.38, 19.61], [-0.0, 6.24, 6.66], [-7.84, 3.93, 7.64], [-0.0, 2.57, 7.88], [-7.84, 6.07, 7.94], [-7.84, 1.24, 8.22], [-9.41, 5.86, 9.37], [-0.0, 3.07, 10.0], [-7.84, 0.76, 11.07], [-0.0, 6.35, 11.4], [-7.84, 2.87, 11.39], [-7.84, 4.98, 11.71], [0.0, 2.68, 12.79], [0.0, 6.85, 13.46], [-7.85, 4.52, 14.52], [-9.41, 3.15, 14.89], [-7.85, 6.62, 14.85], [-7.84, 1.78, 15.15], [-0.0, 6.43, 16.24], [-9.38, 3.61, 16.96], [-7.82, 1.32, 17.95], [-0.01, 0.02, 18.39], [-7.83, 3.4, 18.54], [-7.87, 5.56, 18.54], [-0.15, 2.88, 19.65], [-0.9, 4.36, 36.54], [-7.36, 6.1, 36.53], [-3.92, 6.1, 36.06], [-5.69, 4.36, 35.71], [-1.63, 6.1, 34.92], [-8.43, 4.35, 34.87], [-4.48, 6.09, 33.52], [-6.3, 4.35, 33.33], [-2.63, 4.36, 33.29], [-9.19, 6.09, 33.18], [-1.84, 6.1, 31.55], [-4.32, 6.1, 30.91], [-0.87, 4.35, 29.99], [-3.35, 4.35, 29.35], [-5.48, 4.34, 27.85], [-2.64, 6.09, 27.58], [-8.44, 6.08, 27.34], [-0.8, 4.34, 27.32], [-6.16, 6.08, 26.16], [-3.73, 4.35, 26.0], [-9.1, 6.09, 24.88], [-1.46, 4.34, 24.83], [-7.27, 4.33, 24.6], [-4.41, 6.09, 24.33], [-6.56, 6.06, 22.85], [-9.08, 6.11, 22.24], [-5.26, 4.4, 21.46], [-7.84, 4.49, 20.88], [-0.9, 0.88, 36.54], [-7.36, 2.62, 36.53], [-3.92, 2.62, 36.06], [-5.69, 0.88, 35.71], [-1.63, 2.62, 34.92], [-8.43, 0.87, 34.87], [-4.48, 2.61, 33.52], [-6.3, 0.87, 33.33], [-2.63, 0.88, 33.29], [-9.19, 2.61, 33.18], [-1.84, 2.62, 31.55], [-4.32, 2.62, 30.91], [-0.87, 0.87, 29.99], [-3.35, 0.87, 29.35], [-5.48, 0.86, 27.85], [-2.64, 2.61, 27.58], [-8.44, 2.6, 27.34], [-0.8, 0.86, 27.32], [-6.15, 2.61, 26.17], [-3.73, 0.87, 26.01], [-9.1, 2.6, 24.88], [-1.46, 0.86, 24.83], [-7.25, 0.88, 24.59], [-4.4, 2.6, 24.32], [-6.51, 2.63, 22.78], [-8.99, 2.55, 22.12], [-5.56, 0.82, 21.31], [-7.98, 0.71, 20.6]], "relaxed_positions_A": [[-6.27, 6.24, 6.66], [-4.71, 3.93, 7.64], [-6.28, 2.57, 7.88], [-4.71, 6.07, 7.94], [-4.71, 1.24, 8.22], [-6.27, 5.86, 9.37], [-6.28, 3.07, 10.0], [-4.7, 0.76, 11.07], [-6.27, 6.35, 11.4], [-4.71, 2.87, 11.39], [-4.71, 4.98, 11.71], [-6.27, 2.68, 12.79], [-6.27, 6.85, 13.46], [-4.72, 4.53, 14.55], [-6.29, 3.15, 14.86], [-4.71, 6.63, 14.83], [-4.71, 1.78, 15.14], [-6.29, 6.41, 16.21], [-6.33, 3.57, 16.94], [-4.64, 1.15, 17.91], [-6.3, 6.89, 18.3], [-4.68, 3.25, 18.18], [-4.79, 5.43, 18.5], [-6.18, 2.7, 19.61], [-3.14, 6.24, 6.66], [-1.57, 3.93, 7.64], [-3.14, 2.57, 7.88], [-1.57, 6.07, 7.94], [-1.57, 1.24, 8.22], [-3.14, 5.86, 9.37], [-3.14, 3.07, 10.0], [-1.57, 0.76, 11.07], [-3.14, 6.35, 11.4], [-1.57, 2.87, 11.39], [-1.57, 4.98, 11.71], [-3.14, 2.68, 12.79], [-3.14, 6.85, 13.46], [-1.56, 4.52, 14.54], [-3.13, 3.15, 14.82], [-1.57, 6.63, 14.84], [-1.57, 1.77, 15.16], [-3.14, 6.35, 16.21], [-3.12, 3.55, 16.88], [-1.7, 1.19, 18.02], [-3.15, 6.68, 18.31], [-1.64, 3.31, 18.35], [-1.52, 5.45, 18.6], [-3.25, 3.39, 19.65], [-0.0, 6.24, 6.66], [-7.84, 3.93, 7.64], [-0.0, 2.57, 7.88], [-7.84, 6.07, 7.94], [-7.84, 1.24, 8.22], [-9.41, 5.86, 9.37], [-0.0, 3.07, 10.0], [-7.84, 0.76, 11.07], [-0.0, 6.35, 11.4], [-7.84, 2.87, 11.39], [-7.84, 4.98, 11.71], [0.0, 2.68, 12.79], [0.0, 6.85, 13.46], [-7.86, 4.51, 14.55], [-9.42, 3.14, 14.89], [-7.86, 6.61, 14.85], [-7.85, 1.76, 15.11], [-0.02, 6.45, 16.23], [-9.42, 3.58, 16.97], [-7.87, 1.28, 17.93], [-0.06, 0.0, 18.35], [-7.85, 3.43, 18.47], [-7.9, 5.57, 18.53], [-0.09, 2.83, 19.64], [-0.86, 4.33, 36.61], [-7.32, 6.07, 36.59], [-3.89, 6.07, 36.13], [-5.65, 4.33, 35.78], [-1.6, 6.07, 34.98], [-8.4, 4.32, 34.93], [-4.44, 6.06, 33.58], [-6.26, 4.32, 33.4], [-2.6, 4.33, 33.36], [-9.15, 6.06, 33.25], [-1.81, 6.07, 31.61], [-4.29, 6.07, 30.98], [-0.83, 4.32, 30.05], [-3.31, 4.32, 29.42], [-5.44, 4.31, 27.92], [-2.6, 6.06, 27.65], [-8.4, 6.05, 27.41], [-0.77, 4.31, 27.38], [-6.16, 6.05, 26.21], [-3.65, 4.31, 26.1], [-9.01, 6.07, 24.91], [-1.39, 4.31, 24.89], [-7.2, 4.3, 24.64], [-4.35, 6.06, 24.42], [-6.45, 6.03, 22.89], [-8.95, 6.06, 22.24], [-5.19, 4.34, 21.46], [-7.73, 4.45, 20.82], [-0.86, 0.85, 36.61], [-7.32, 2.59, 36.59], [-3.89, 2.59, 36.13], [-5.65, 0.85, 35.78], [-1.6, 2.59, 34.98], [-8.4, 0.84, 34.93], [-4.44, 2.58, 33.58], [-6.26, 0.84, 33.4], [-2.6, 0.85, 33.36], [-9.15, 2.58, 33.25], [-1.81, 2.59, 31.61], [-4.29, 2.59, 30.98], [-0.83, 0.84, 30.05], [-3.31, 0.84, 29.42], [-5.44, 0.83, 27.92], [-2.6, 2.58, 27.65], [-8.4, 2.57, 27.41], [-0.77, 0.83, 27.38], [-6.15, 2.57, 26.22], [-3.65, 0.84, 26.11], [-9.01, 2.57, 24.9], [-1.4, 0.84, 24.9], [-7.19, 0.84, 24.63], [-4.36, 2.57, 24.41], [-6.45, 2.59, 22.82], [-8.91, 2.54, 22.15], [-5.47, 0.79, 21.34], [-7.94, 0.68, 20.57]], "largest_force_eV_per_A": 0.04}, "run_times": ["structure search with the learned potential PET-MAD and D3 (128 atoms): 327 s on 16 vCPUs (Intel Xeon).", "r²SCAN+rVV10 relaxation of a slab in our DFT code, 7 runs (56 to 128 atoms): 77 to 391 s each on 16 vCPUs (AMD EPYC, Intel Xeon).", "r²SCAN+rVV10 single point of a slab in our DFT code, 7 runs (56 to 128 atoms): 71 to 529 s each on 16 vCPUs (AMD EPYC)."]}